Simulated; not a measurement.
{"material": "P6₃/mmc La(0001) on Fd-3m PrPt₂(111)", "family": "joints between two conductors", "design": {"substrate": "PrPt2", "film": "La", "fit": 1}, "method": "One abrupt interface between two stoichiometric slabs in vacuum, at 0 K, with the film strained to the substrate. Indices are on the axes of each space group's standard setting. Each crystal was relaxed beforehand in r²SCAN+rVV10 in VASP. The learned potential PET-MAD ranked its faces and endings, and with D3 chose the arrangement, and but for magnetic metals and some other magnets set the film's thinning and inner displacements and each slab's far face, which DFT holds as they are. r²SCAN+rVV10 in our DFT code (PAW, 480 eV, dipole correction) relaxed up to 6 Å on each side of the interface, and the same atoms of each slab alone, for up to three pairs of endings. The values are those of the pair with the highest work of separation less the cost of its two cuts, which is the potential's less what the bare slabs gain in DFT.", "check_against_measurements": {"summary": "The works were compared with published values for 30 pairs. The 6 pairs of solid elements, whose values rest on estimated surface energies, were 0.27 J/m² off (root mean square), but the 24 of a metal on a carbide, nitride or boride, mostly measured as liquid drops and then raised by 28% (the median by which the solid metals' calculated surface energies exceed their liquids' measured surface tensions), were 1.3 J/m² too high on average, and their differences hardly beat predicting none (1.15 against 1.26 J/m²). The work functions of 41 faces, nearly all of elements, were 0.31 eV off, and 0.11 eV too low on average. Works between other compounds, and the distance, are unchecked. About a fifth of the library was added after this comparison: most of its magnets, ordered alloys and semimetals, every crystal of over 24 atoms, and those with Pr, Nd or a noble gas.", "properties": {"work of separation": {"bar": "missed, with an error in a change of 1.18 J/m², against a bar of 0.45 and 1.44 for predicting no change", "least_change_taken_as_resolved": "1.45 J/m²"}, "contact potential": {"bar": "missed, with an error in a change of 0.41 eV, against a bar of 0.30 and 0.82 for predicting no change", "least_change_taken_as_resolved": "0.45 eV"}}}, "warnings": ["The 4f electrons of Pr are held in the core, as for a trivalent atom, by pslibrary's PAW files with an added f projector that was set by agreement with VASP.", "Nothing tests how far the two crystals would react in time, or whether this interface could be grown. Other faces, endings or oxygen contents can give very different values."], "caution": "Some of these results are doubtful; see the notes after them.", "substrate": {"formula": "PrPt2", "space_group": "Fd-3m", "lattice_lengths_A": [7.769, 7.769, 7.769], "face": "(111)", "cells_in_the_ending": 1, "outer_planes_before_relaxing": "Pt, Pr at 0.6 Å, Pt₃ at 2.2 Å", "on_the_relaxed_bare_face": "each element's outermost atom lies at a depth of 0.0 Å for Pt and 0.4 Å for Pr", "bare_work_function_eV": 3.98}, "film": {"formula": "La", "space_group": "P6_3/mmc", "lattice_lengths_A": [3.75, 3.75, 11.956], "face": "(0001)", "cells_in_the_ending": 1, "outer_planes_before_relaxing": "La, La at 3.0 Å", "note": "The lattice lengths are the unstrained crystal's, and the bare levels the strained film's.", "bare_work_function_eV": 3.41}, "fit": "9 cells of La(0001) on 4 of PrPt₂(111), with [2-1-10] along [10-1], in 104.5 Å² and 108 atoms; the film is strained by −2.4% and −2.4% in the plane and +3.3% along its normal", "values": {"work_of_separation_J_per_m2": 2.74, "shortest_distance_across_A": 2.75, "contact_potential_eV": -0.57}, "standard_errors": {}, "definitions": {"work_of_separation_J_per_m2": "The energy to part the interface into two relaxed slabs, with the film still strained.", "shortest_distance_across_A": "The shortest distance between an atom of the substrate and one of the film.", "contact_potential_eV": "The film's work function less the substrate's, on the bare faces that join."}, "search": ["the learned potential PET-MAD, with D3's dispersion, relaxed 48 placings of 3 pairs of endings, and has a work of separation of 2.75 J/m² for this one", "PrPt₂ ends, before relaxing and in one cell of its face, in Pt, Pr at 0.6 Å, Pt₃ at 2.2 Å", "La ends, before relaxing and in one cell of its face, in La, La at 3.0 Å", "the potential has no spin, and was given La in place of Pr"], "other_endings": ["in the same DFT with PrPt₂ ending in Pr, Pt at 0.6 Å, Pr at 1.1 Å, Pt₃ at 2.8 Å, which ranks 0.89 J/m² behind: contact potential −0.20 eV and work of separation 1.96 J/m², with a bare work function of 3.61 eV for PrPt₂ and La–Pt nearest across (its joined cell's furthest atom, of La, moved 0.87 Å)", "in the same DFT with PrPt₂ ending in Pr, Pt₃ at 1.7 Å, which ranks 0.98 J/m² behind: contact potential +0.93 eV and work of separation 1.78 J/m², with a bare work function of 2.48 eV for PrPt₂ and La–Pt nearest across (its joined cell's furthest atom, of La, moved 2.48 Å; less sure, for a rearranged joined cell and a slab that may have changed form)"], "bonding": "shortest distance across 2.75 Å (La–Pt, the film's atom first); contacts within 1.17 times their covalent radii and 0.7 Å of both atoms' shortest: La–Pt 23.0 per nm² at 2.75–3.64 Å, La–Pr 11.5 per nm² at 3.40–3.88 Å", "structure": {"cell_A": [[10.987, 0.0, 0.0], [-5.493, 9.515, 0.0], [0.0, 0.0, 38.4]], "symbols": "Pr Pt Pt Pt Pr Pt Pr Pt Pt Pt Pr Pt Pr Pt Pt Pt Pr Pt Pr Pt Pt Pt Pr Pt Pr Pt Pt Pt Pr Pt Pr Pt Pt Pt Pr Pt Pr Pt Pt Pt Pr Pt Pr Pt Pt Pt Pr Pt Pr Pt Pt Pt Pr Pt Pr Pt Pt Pt Pr Pt Pr Pt Pt Pt Pr Pt Pr Pt Pt Pt Pr Pt La La La La La La La La La La La La La La La La La La La La La La La La La La La La La La La La La La La La", "substrate_atoms": 72, "positions_from_the_learned_potential_A": [[-0.0, 0.01, 7.01], [1.39, 2.38, 8.53], [4.12, 2.37, 8.53], [2.75, 0.01, 8.53], [0.0, 0.0, 10.3], [-0.0, 3.17, 10.8], [2.74, 1.59, 11.37], [-1.37, 3.96, 13.06], [1.37, 3.96, 13.06], [0.0, 1.59, 13.06], [2.73, 1.6, 14.74], [10.95, 0.04, 15.31], [-0.07, 3.13, 16.06], [4.12, 0.79, 17.56], [1.36, 0.8, 17.58], [2.76, 3.17, 17.49], [0.7, 3.59, 19.51], [2.77, 1.41, 19.91], [-2.75, 4.77, 7.01], [-1.35, 7.13, 8.53], [1.37, 7.13, 8.53], [0.01, 4.77, 8.53], [-2.75, 4.76, 10.3], [-2.75, 7.93, 10.8], [-0.0, 6.35, 11.37], [-4.12, 8.72, 13.06], [-1.37, 8.72, 13.06], [-2.75, 6.34, 13.06], [0.0, 6.32, 14.73], [8.24, 4.72, 15.31], [-2.75, 7.93, 15.87], [1.37, 5.58, 17.48], [-1.38, 5.5, 17.57], [-0.03, 7.93, 17.51], [-2.75, 7.88, 19.3], [-0.14, 6.47, 19.84], [5.49, 0.01, 7.01], [6.89, 2.38, 8.53], [9.61, 2.37, 8.53], [8.25, 0.01, 8.53], [5.49, 0.0, 10.3], [5.49, 3.17, 10.8], [8.24, 1.59, 11.37], [4.12, 3.96, 13.06], [6.87, 3.96, 13.06], [5.49, 1.59, 13.06], [8.25, 1.6, 14.76], [5.52, 0.04, 15.31], [5.55, 3.13, 15.98], [9.58, 0.75, 17.7], [6.87, 0.77, 17.71], [8.22, 3.11, 17.67], [4.94, 3.51, 19.43], [8.24, 1.47, 20.17], [2.75, 4.77, 7.01], [4.14, 7.13, 8.53], [6.87, 7.13, 8.53], [5.5, 4.77, 8.53], [2.75, 4.76, 10.3], [2.75, 7.93, 10.8], [5.49, 6.35, 11.37], [1.37, 8.72, 13.06], [4.12, 8.72, 13.06], [2.75, 6.34, 13.06], [5.48, 6.33, 14.74], [2.75, 4.75, 15.27], [2.74, 8.0, 15.93], [6.87, 5.51, 17.56], [4.13, 5.58, 17.48], [5.52, 7.93, 17.52], [2.77, 7.42, 19.37], [5.64, 6.44, 19.85], [4.85, 2.99, 31.39], [3.02, 4.05, 28.5], [2.95, 1.75, 25.75], [2.78, 2.07, 22.64], [8.52, 2.99, 31.39], [6.69, 4.05, 28.5], [6.74, 1.7, 25.71], [6.4, 2.64, 22.88], [1.19, 2.99, 31.39], [-0.64, 4.05, 28.5], [-0.81, 1.69, 25.68], [-0.83, 2.74, 22.89], [1.19, 9.34, 31.39], [4.86, 0.88, 28.5], [-0.58, 8.58, 24.9], [5.56, 0.07, 20.3], [4.85, 9.34, 31.39], [8.52, 0.88, 28.5], [2.91, 7.67, 25.49], [2.84, 9.36, 22.81], [-2.47, 9.34, 31.39], [1.19, 0.88, 28.5], [-4.7, 8.57, 24.84], [-0.05, 0.11, 20.27], [3.02, 6.17, 31.39], [1.19, 7.22, 28.5], [0.96, 4.9, 25.31], [0.51, 6.2, 22.52], [6.68, 6.17, 31.39], [4.86, 7.22, 28.5], [4.99, 4.88, 25.41], [4.97, 6.07, 22.51], [-0.64, 6.17, 31.39], [-2.47, 7.22, 28.5], [-2.66, 5.17, 24.83], [8.27, 4.52, 20.28]], "relaxed_positions_A": [[-0.0, 0.01, 7.01], [1.39, 2.38, 8.53], [4.12, 2.37, 8.53], [2.75, 0.01, 8.53], [0.0, 0.0, 10.3], [0.0, 3.17, 10.8], [2.74, 1.59, 11.37], [-1.37, 3.96, 13.06], [1.37, 3.96, 13.06], [0.0, 1.59, 13.06], [2.75, 1.61, 14.71], [10.95, 0.02, 15.29], [-0.06, 3.14, 15.95], [4.13, 0.79, 17.51], [1.37, 0.78, 17.49], [2.74, 3.16, 17.46], [0.55, 3.51, 19.37], [2.72, 1.41, 19.81], [-2.75, 4.77, 7.01], [-1.35, 7.13, 8.53], [1.37, 7.13, 8.53], [0.01, 4.77, 8.53], [-2.75, 4.76, 10.3], [-2.75, 7.93, 10.8], [-0.0, 6.35, 11.37], [-4.12, 8.72, 13.06], [-1.37, 8.72, 13.06], [-2.75, 6.34, 13.06], [0.02, 6.33, 14.71], [8.23, 4.72, 15.3], [-2.75, 7.92, 15.82], [1.35, 5.57, 17.46], [-1.4, 5.54, 17.51], [-0.03, 7.94, 17.48], [-2.78, 7.92, 19.2], [-0.16, 6.45, 19.77], [5.49, 0.01, 7.01], [6.89, 2.38, 8.53], [9.61, 2.37, 8.53], [8.25, 0.01, 8.53], [5.49, 0.0, 10.3], [5.49, 3.17, 10.8], [8.24, 1.59, 11.37], [4.12, 3.96, 13.06], [6.87, 3.96, 13.06], [5.49, 1.59, 13.06], [8.24, 1.59, 14.72], [5.52, 0.03, 15.29], [5.54, 3.14, 15.96], [9.6, 0.79, 17.61], [6.89, 0.79, 17.63], [8.25, 3.14, 17.63], [4.96, 3.47, 19.36], [8.25, 1.57, 20.02], [2.75, 4.77, 7.01], [4.14, 7.13, 8.53], [6.87, 7.13, 8.53], [5.5, 4.77, 8.53], [2.75, 4.76, 10.3], [2.75, 7.93, 10.8], [5.49, 6.35, 11.37], [1.37, 8.72, 13.06], [4.12, 8.72, 13.06], [2.75, 6.34, 13.06], [5.48, 6.32, 14.72], [2.75, 4.76, 15.26], [2.74, 7.99, 15.92], [6.88, 5.54, 17.54], [4.12, 5.57, 17.48], [5.51, 7.93, 17.49], [2.71, 7.42, 19.33], [5.56, 6.44, 19.82], [5.0, 2.66, 31.39], [3.17, 3.72, 28.51], [3.13, 1.9, 25.66], [2.92, 1.92, 22.55], [8.66, 2.66, 31.39], [6.83, 3.72, 28.51], [6.93, 1.8, 25.7], [6.58, 2.51, 22.69], [1.33, 2.66, 31.39], [-0.49, 3.72, 28.51], [-0.51, 1.63, 25.62], [-0.62, 2.78, 22.72], [1.33, 9.01, 31.39], [5.0, 0.55, 28.51], [-0.47, 8.51, 25.07], [5.57, 0.06, 20.19], [5.0, 9.01, 31.39], [8.66, 0.55, 28.51], [3.18, 7.91, 25.69], [2.98, 9.21, 22.77], [-2.33, 9.01, 31.39], [1.34, 0.55, 28.51], [-4.24, 8.31, 24.78], [-0.08, 0.06, 20.19], [3.17, 5.83, 31.39], [1.34, 6.89, 28.51], [1.3, 4.88, 25.29], [0.2, 6.42, 22.5], [6.83, 5.83, 31.39], [5.0, 6.89, 28.51], [5.03, 4.88, 25.57], [4.7, 5.89, 22.43], [-0.5, 5.83, 31.39], [-2.33, 6.89, 28.51], [-2.46, 5.01, 25.03], [8.22, 4.64, 20.25]], "largest_force_eV_per_A": 0.135}, "notes_on_the_results": {"warnings": ["The joined cell has rearranged, moving an atom of La in La by 3.1 Å, and another search could end elsewhere.", "The crystals have begun to react or mix, and the values include that. These atoms have lost at least half of their shortest bonds to their own crystal, and are bonded to the other: 3 La of La (from La to Pt).", "In the joined cell, through much of the slab of La, some distances between neighbours have changed by about 0.6 Å beyond any strain, so it may no longer have the structure that is named.", "Relaxation hadn't settled in the joined cell (0.14 eV/Å)."]}, "run_times": ["structure search with the learned potential PET-MAD and D3 (108 atoms): 299 s on 16 vCPUs (AMD EPYC).", "r²SCAN+rVV10 relaxation of a slab in our DFT code, 6 runs (36 to 108 atoms): 623 to 4,411 s each on 16 vCPUs (Intel Xeon).", "r²SCAN+rVV10 single point of a slab in our DFT code, 4 runs (36 to 108 atoms): 170 to 8,035 s each on 16 vCPUs (Intel Xeon).", "r²SCAN+rVV10 relaxation of a slab in our DFT code, 3 runs (72 to 108 atoms): 400 to 1,944 s each on 16 vCPUs (Intel Xeon).", "r²SCAN+rVV10 single point of a slab in our DFT code, 3 runs (72 to 108 atoms): 155 to 633 s each on 16 vCPUs (Intel Xeon)."]}